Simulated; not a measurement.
{"material": "amorphous In₆₂Zn₂₀Sn₁₈ oxide", "family": "amorphous oxide semiconductors", "design": {"base": "In", "second": "Zn", "second_percent": 20, "third": "Sn", "third_percent": 18, "fourth": null, "fourth_percent": 0}, "nominal_atomic_percent": {"In": 24.9, "O": 59.84, "Sn": 7.23, "Zn": 8.03}, "method": "The learned potential PET-MAD-S 1.6 cooled 6 melts of about 98 atoms (starting temperature 3200 to 3700 K) at 71 to 240 K/ps, with its pressure corrected to DFT's, to 45% of their starting temperature, and then to 300 K in a few ps. r²SCAN+rVV10 then relaxed each glass's atoms and volume at 0 K. Springs kept the hot anions from pairing. So fast a quench leaves more disorder than a real glass has, and the composition may really crystallise or unmix. VASP then calculated the cells in r²SCAN+rVV10 at one k-point, without spin. A cell counts as relaxed if no force is over 0.15 eV/Å. A learned potential proposes how the ions follow a strain or a field, and directions in which it slides are pinned. That can leave one cell's modulus a fifth too high. The moduli are Voigt's averages, an upper bound. Neighbours are counted within 1.32 times the cation's usual distance to its three nearest anions, and their means are over the cations. The mean bond length averages each kind of bond's median. The formation energy is from the elements' crystals and molecules, whose runs had their own cutoff and k-meshes, with no correction. The electrons' responses are plain r²SCAN's. ε∞ is from our DFT code, by perturbation theory on a 3×3×3 mesh, with the cells as VASP had relaxed them. The ions' part of κ is VASP's, with Born charges from a finite field at one k-point. The spectrum is VASP's, of independent electrons on a 3×3×3 mesh, with the empty bands raised by HSE06's shift. Tauc's line is fitted where α is 30,000 to 200,000 per cm, and no gap is given where it ends well below the cells' lowest transitions. The index is at 633 nm, from our DFT code's ε∞, with that spectrum's dispersion.", "check_against_measurements": {"summary": "Against measurements on dense films and bulk glasses of oxides and oxynitrides, this method's mean error, and its root-mean-square error in a change, were: density 1% low and 5% (45 cases); Young's modulus 18% low and 21% (29 cases); index 1% high and 3% (34 cases); dielectric constant κ 3% low and 37% (76 cases); Tauc gap 13% low and 23% (31 cases, and 1 with no value). Over amorphous materials of all sorts, they were 1% high and 2% for 50 bond lengths, and 1% high and 13% for 53 coordination numbers. No formation energy or thermal conductivity was compared. Those cases had ε∞ from VASP's finite field at one k-point, so the index and κ with our DFT code's ε∞ haven't been compared with measurements.", "properties": {"density": {"bar": "met", "least_change_taken_as_resolved": "12%"}, "Young's modulus": {"bar": "missed, with an error in a change of 21% (23% among films), against a bar of 11% and 64% for predicting no change", "least_change_taken_as_resolved": "26%"}, "refractive index": {"bar": "missed, with an error in a change of 4.1% among films, against a bar of 3.5% and 19% for predicting no change", "least_change_taken_as_resolved": "7%"}, "dielectric constant κ": {"bar": "missed, with an error in a change of 37% (45% among films), against a bar of 15% and 90% for predicting no change", "least_change_taken_as_resolved": "57%"}, "mean bond length": {"bar": "missed, with an error in a change of 2.7% among films, against a bar of 2% and 22% for predicting no change", "least_change_taken_as_resolved": "4%"}, "mean coordination number": {"bar": "missed, with an error in a change of 13% (15% among films), against a bar of 10% and 69% for predicting no change", "least_change_taken_as_resolved": "17%"}}}, "density_g_per_cm3": {"mean": 6.615, "standard_error": 0.077, "cells": 6}, "youngs_modulus_gpa": {"mean": 102.941, "standard_error": 4.956, "cells": 6}, "refractive_index": {"mean": 2.202, "standard_error": 0.01, "cells": 4}, "static_dielectric_constant": {"mean": 15.993, "standard_error": 0.484, "cells": 4}, "mean_coordination": {"mean": 5.356, "standard_error": 0.031, "cells": 6}, "mean_bond_length_angstrom": {"mean": 2.112, "standard_error": 0.003, "cells": 6}, "formation_energy_ev_per_atom": {"mean": -1.736, "standard_error": 0.005, "cells": 6}, "reuss_lower_bound_on_youngs_modulus_gpa": 87.018, "neighbours": {"In": {"O": {"number": 5.596, "median_distance_angstrom": 2.156}}, "O": {"In": {"number": 2.328, "median_distance_angstrom": 2.156}, "Sn": {"number": 0.675, "median_distance_angstrom": 2.055}, "Zn": {"number": 0.598, "median_distance_angstrom": 2.004}}, "Sn": {"O": {"number": 5.643, "median_distance_angstrom": 2.055}}, "Zn": {"O": {"number": 4.375, "median_distance_angstrom": 2.004}}}, "notes_on_the_results": {"remarks": ["1 of the 6 melts showed Bragg peaks at first, and ended amorphous only when cooled again, faster.", "HSE06's highest filled and lowest empty levels at Γ, which may be a defect's, lie 2.09, 2.05, 2.09, 1.95 eV apart in the cells. It puts the six levels on each side of the gap 1.12 eV further apart, on average, than r²SCAN does.", "No Tauc gap is given, since the fitted line ends below the cells' lowest transitions.", "The cells' own indices are 2.203, 2.187, 2.229, 2.189, and those cells' mean density is 6.653 g/cm³."]}, "run_times": ["r²SCAN response to a field in our DFT code, 4 runs (97 to 102 atoms): 30 to 36 s each on one H100."]}